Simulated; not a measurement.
{"subject": "GaSb with S on 3.12% of the Sb sites (5.5×10²⁰ cm⁻³)", "series": ["Dopants on 3.12% of the Sb sites of GaSb (5.5×10²⁰ cm⁻³)", "S on Sb in GaSb"], "host": {"name": "GaSb", "space_group": "F-43m", "conventional_vectors_ang": {"a": [0.0, 0.0, -6.105], "b": [0.0, 6.105, 0.0], "c": [6.105, 0.0, 0.0]}, "about": "Its lattice was relaxed beforehand in our DFT code, with r²SCAN+rVV10.", "conduction_edge_at": "Γ", "valence_edge_at": "Γ"}, "cell": {"about": "One neutral dopant in a periodic cell with the undoped lattice, so the dopants form an ordered array, all of them substitutional, with no pairs, clusters or compensating defects. It doesn't show whether so much can be dissolved, or how much of it would be active in a real sample. In particular, one neutral dopant can't form a negative DX centre by taking another's electron.", "formula": "Ga32Sb31S", "nearest_dopants_apart_ang": 12.2, "vectors_ang": [[12.209, 0.0, 0.0], [0.0, 12.209, 0.0], [0.0, 0.0, 12.209]]}, "structure": {"method": "r²SCAN in VASP 6.6.1 (our patched build), on a k-mesh of 3×3×3, through Γ, with our own optimiser. PBEsol first relaxed 6 starts with no symmetry in a cell of 64 atoms: the dopant on its site, with its neighbours moved out or in, with a bond broken in either of two ways, and shaken. r²SCAN then relaxed the lowest few there, each with the symmetry that it nearly had, and the best once more with no symmetry and a bond stretched. A form with less symmetry is taken only if it's lower by about 0.03 eV. In r²SCAN, a dopant whose valence differs from the replaced atom's began with a moment, and unless one is given lost it, or was lower without it. A hybrid's own relaxation, which wasn't run, might trap a carrier that this leaves free.", "site": "Sb site, beside 4 Ga", "point_group": "-43m", "keeps_the_site's_symmetry": true, "dopant's_move_ang": 0.0, "bonds_ang": ["Ga 2.523", "Ga 2.523", "Ga 2.523", "Ga 2.523"], "the_replaced_atom's_bonds_ang": ["Ga 2.643", "Ga 2.643", "Ga 2.643", "Ga 2.643"], "atoms_near_the_dopant_ang": ["S 0.000 0.000 0.000", "Ga -1.457 1.457 1.457", "Ga -1.457 -1.457 -1.457", "Ga 1.457 1.457 -1.457", "Ga 1.457 -1.457 1.457"]}, "lattice_strain": {"method": "r²SCAN in VASP 6.6.1 (our patched build): the doped cell's stress, less the undoped cell's and corrected for the plane waves' cutoff and the forces left on its atoms, over the host's stiffness. This is the strain that would free the cell, to first order, averaged over the dopant's orientations. It includes the free carriers' own effect. The bands below are at the undoped lattice, and the gap's further change is the undoped host's under this strain, in r²SCAN.", "known_error": "Against measured lattices, for 17 dopants in Si, Ge, diamond, GaAs, GaSb and two oxides, the median error in the strain over the dopants' density was 0.25 Å³, or 9%, with every sign right, which passed our check. In those oxides, Nb's in SrTiO₃ was 1% too large, and Sn's in In₂O₃ 37% too small. It has no layered host. ", "mean_linear_strain_percent": -0.136, "linear_strain_over_the_dopants'_density_ang3": -2.47, "gap's_further_change_eV": 0.031}, "bands": {"method": "Each method is a self-consistent run in VASP 6.6.1 (our patched build) on the structure above, with a Gaussian smearing of 0.08 eV and no spin–orbit coupling. Our own script unfolds its orbitals by projecting them on the host's Bloch states. A doped cell's band edge is where most of the weight of the host's edge state has gone, so the dopant's own states may lie in the gap beyond it. Where the dopant splits degenerate states, an edge or valley is the mean of those that fold onto one k-point of the cell. Changes are from the same cell with no dopant, and an edge's own shift is against the mean potential at the cores of the host's atoms beyond the dopant's neighbours. A share on an atom is that of the weight within all the atoms' spheres. Carriers count as free where over half of their orbital (or 35%, if that gives a whole number of them) lies on the host's few states nearest the edge, or nearly all on its nearest dozen, and the edge itself holds some. Two filled orbitals that share one such state evenly count as one. The plane waves reach 430 eV, with the PAW files Ga_d_GW, S_GW and Sb_GW. The undoped host's Fermi surface for that many carriers comes from fine k-meshes of its primitive cell, in the same method, at 0 K, and gives the rigid bands' values. The unfolded band's shift and slope at 4 pairs of k-points then give the values with the dopant, and those with the same carriers in a uniform background in its place. Those points lie away from the array's Bragg planes, on HSE06's surface for the nearest of 0.5, 1, 2 or 3 carriers in the cell. An ordered array also slows an orbital just by mixing in the host's states that it folds nearby, as a random alloy wouldn't. So the slope is divided by that which the same mixture of up to 14 of the nearest would have in the rigid bands. The Fermi level and the edges keep the array's repulsion between those states, except among nearly level ones, whose mean is taken. The optical mass is ne²/ε₀ωp², with ωp unscreened, so a measured plasma edge lies lower by about √ε∞. It has no enhancement by phonons. None of these functionals has the carriers' dynamical screening, which narrows a real doped crystal's gap, and only the hybrid has part of their exchange. The absorption edge is the lowest vertical transition that the carriers don't block, whether or not it's allowed, with no excitons or band tails. The band that holds no carriers is taken to shift as its edge does. The array folds host states near the conduction edge onto each other, and the dopant's self-consistent potential mixes them. The scattering potential is the root-mean-square matrix element between those that first become nearly level, about 0.14 eV from the edge and 0.89 Å⁻¹ apart, times the cell's volume. Where a second band is nearly level at the same wavevector, the mean includes the element with it too, which may be zero by symmetry. In the Born approximation the rate of scattering between them goes as its square. It isn't a mobility, and says nothing of scattering between other states. It's left out where the dopant mixes them strongly with further levels.", "known_error": "The masses missed our check against measured plasma energies: for 10 pairs of host and dopant, HSE06's median error was 32%, and the meta-GGAs' 19 to 34%. In HSE06, Mo in In₂O₃ got no mass, and counts as a miss. P in Ge was within 1%, Sn in In₂O₃ about 10% too light, C in GaAs 45% too heavy, and Nb in SrTiO₃ 65% too light. Two labs' masses for Al in ZnO themselves differ by a factor of 1.8. The rise of the absorption edge, or of the Fermi level over the valence edge, missed our check: for 10 donors in oxides and GaN, HSE06's was always above the measured one, by a median of 0.24 eV, or 82%, and the meta-GGAs' by 0.23 to 0.29 eV. It had the right order in 39 of the 41 pairs of one lab's samples that differ by over 0.05 eV. The gap's narrowing by carriers missed our check: for Si in β-Ga₂O₃ and Zn in GaAs, HSE06 gave only about 12% of that inferred from measurements, and the meta-GGAs about 5%. In our tests on F in ZnO and Al in Si, a cutoff of 620 eV with finer grids moved the meta-GGAs' change of gap, Fermi level and mass by at most 1%. For Al in 54 atoms of Si, a finer k-mesh moved HSE06's by 3%, 1% and under 1%. The array's shape matters. For 147 dopants in two shapes of cell, scaled to one concentration, r²SCAN's change of gap differed by a median of 0.012 eV (28% of it), and for one in ten by over 0.04 eV, or more than its own size. Between two shapes of cell, for 120 donors and acceptors in r²SCAN, the dopant's effect on the Fermi level differed by a median of 0.006 eV (2% of its depth), and for one in ten by over 0.04 eV (9%). Its effect on the mass differed by under 4% of the mass for nine in ten.", "r²SCAN, a meta-GGA": {"k_mesh": "5×5×5, through Γ", "spin": "It was run without spin.", "outcome": "Each dopant gives 1 free electron to the host's conduction band, or 5.5×10²⁰ cm⁻³.", "gap_change_eV": -0.088, "conduction_edge": {"shift_eV": -0.171, "weight_kept_percent": 94, "on_the_dopant_percent": 2.5, "split_between": [{"shift_eV": -0.397, "weight_percent": 51}, {"shift_eV": 0.097, "weight_percent": 43}]}, "valence_edge": {"shift_eV": -0.083, "weight_kept_percent": 95, "on_the_dopant_percent": 1.1}, "next_valleys": [{"band": "conduction", "at": "L", "from_the_edge_when_undoped_eV": 0.194, "change_eV": 0.08}, {"band": "conduction", "at": "0.81 of the way from Γ to X", "from_the_edge_when_undoped_eV": 0.557, "change_eV": 0.144}], "free_electrons": {"undoped_in_a_uniform_background": {"gap_change_eV": 0.0, "fermi_level_above_the_conduction_edge_eV": 0.539, "absorption_edge's_rise_eV": 0.561, "optical_mass_in_electron_masses": 0.169, "unscreened_plasma_energy_eV": 2.12}, "undoped_with_rigid_bands": {"fermi_level_above_the_conduction_edge_eV": 0.544, "absorption_edge's_rise_eV": 0.566, "optical_mass_in_electron_masses": 0.169, "unscreened_plasma_energy_eV": 2.12}, "rigid_bands'_change_with_spin_orbit_coupling": {"fermi_level's_depth_eV": -0.003, "optical_mass_percent": 1}}, "scattering_potential_for_electrons_eV_ang3": 210.0, "notes": ["We couldn't follow the unfolded band at the sampled k-points, where the dopant mixes strongly with it or another band crosses it, so it's given no Fermi level or mass."]}, "TASK, a meta-GGA made for band gaps": {"k_mesh": "5×5×5, through Γ", "spin": "It was run without spin.", "outcome": "Each dopant gives 1 free electron to the host's conduction band, or 5.5×10²⁰ cm⁻³.", "conduction_edge": {"note": "It isn't well defined, since the dopant spreads its weight over levels that lie well apart.", "split_between": [{"shift_eV": -0.388, "weight_percent": 54}, {"shift_eV": 0.118, "weight_percent": 40}]}, "valence_edge": {"shift_eV": -0.088, "weight_kept_percent": 95, "on_the_dopant_percent": 1.0}, "next_valleys": [{"band": "conduction", "at": "L", "from_the_edge_when_undoped_eV": 0.225, "change_eV": null}, {"band": "conduction", "at": "0.81 of the way from Γ to X", "from_the_edge_when_undoped_eV": 0.684, "change_eV": null}], "free_electrons": {"undoped_in_a_uniform_background": {"gap_change_eV": -0.005, "fermi_level_above_the_conduction_edge_eV": 0.54, "absorption_edge's_rise_eV": 0.568, "optical_mass_in_electron_masses": 0.174, "unscreened_plasma_energy_eV": 2.09}, "undoped_with_rigid_bands": {"fermi_level_above_the_conduction_edge_eV": 0.546, "absorption_edge's_rise_eV": 0.579, "optical_mass_in_electron_masses": 0.174, "unscreened_plasma_energy_eV": 2.08, "states_at_the_fermi_level_per_eV_cm3": 2.8e+21}}, "notes": ["We couldn't follow the unfolded band at the sampled k-points, where the dopant mixes strongly with it or another band crosses it, so it's given no Fermi level or mass."]}, "LAK, a meta-GGA made for gaps and bonding": {"k_mesh": "5×5×5, through Γ", "spin": "It was run without spin.", "outcome": "Each dopant gives 1 free electron to the host's conduction band, or 5.5×10²⁰ cm⁻³.", "gap_change_eV": -0.095, "conduction_edge": {"shift_eV": -0.178, "weight_kept_percent": 94, "on_the_dopant_percent": 2.3, "split_between": [{"shift_eV": -0.436, "weight_percent": 45}, {"shift_eV": 0.058, "weight_percent": 49}]}, "valence_edge": {"shift_eV": -0.083, "weight_kept_percent": 95, "on_the_dopant_percent": 1.0}, "next_valleys": [{"band": "conduction", "at": "L", "from_the_edge_when_undoped_eV": 0.126, "change_eV": 0.084}, {"band": "conduction", "at": "0.81 of the way from Γ to X", "from_the_edge_when_undoped_eV": 0.455, "change_eV": 0.151}], "free_electrons": {"undoped_in_a_uniform_background": {"gap_change_eV": -0.005, "fermi_level_above_the_conduction_edge_eV": 0.462, "absorption_edge's_rise_eV": 0.479, "optical_mass_in_electron_masses": 0.176, "unscreened_plasma_energy_eV": 2.07}, "undoped_with_rigid_bands": {"fermi_level_above_the_conduction_edge_eV": 0.464, "absorption_edge's_rise_eV": 0.486, "optical_mass_in_electron_masses": 0.177, "unscreened_plasma_energy_eV": 2.07, "states_at_the_fermi_level_per_eV_cm3": 3.2e+21}}, "scattering_potential_for_electrons_eV_ang3": 220.0, "notes": ["We couldn't follow the unfolded band at the sampled k-points, where the dopant mixes strongly with it or another band crosses it, so it's given no Fermi level or mass."]}, "no_result": {"HSE06": "It wasn't run in this cell."}}, "run_times": ["PBEsol relaxation of a doped cell in VASP, 6 runs (64 atoms): 132 to 244 s each on 16 vCPUs (AMD EPYC, Intel Xeon).", "r²SCAN relaxation of a doped cell in VASP, 2 runs (64 atoms): 1,071 to 5,079 s each on 32 vCPUs (AMD EPYC).", "r²SCAN bands of the doped cell in VASP (64 atoms): 1,250 s on 32 vCPUs (AMD EPYC).", "r²SCAN stress of the doped cell in VASP (64 atoms): 1,422 s on 32 vCPUs (AMD EPYC).", "r²SCAN stress of the undoped cell in VASP (64 atoms): 1,330 s on 32 vCPUs (Intel Xeon).", "r²SCAN bands of the undoped cell in VASP (64 atoms): 1,510 s on 32 vCPUs (AMD EPYC).", "r²SCAN bands of the undoped cell with carriers in a uniform background in VASP (64 atoms): 1,366 s on 32 vCPUs (AMD EPYC).", "TASK bands of the doped cell in VASP (64 atoms): 1,077 s on 32 vCPUs (AMD EPYC).", "TASK bands of the undoped cell in VASP (64 atoms): 1,824 s on 32 vCPUs (AMD EPYC).", "TASK bands of the undoped cell with carriers in a uniform background in VASP (64 atoms): 2,585 s on 32 vCPUs (Intel Xeon).", "LAK bands of the doped cell in VASP (64 atoms): 990 s on 32 vCPUs (AMD EPYC).", "LAK bands of the undoped cell in VASP (64 atoms): 1,445 s on 32 vCPUs (Intel Xeon).", "LAK bands of the undoped cell with carriers in a uniform background in VASP (64 atoms): 1,053 s on 32 vCPUs (Intel Xeon)."]}